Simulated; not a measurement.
{"formula": "La10In3Te3", "space_group": "P-62m", "property": "electric field gradients and quadrupole couplings", "method": {"name": "r²SCAN", "program": "dft", "known_error": "In our tests on 74 crystals, none a known magnet or with a U, 83 quadrupole couplings lay typically 10% from the measured ones, but small ones can be far off, and in four salts with nearly degenerate d orbitals Fe's Mössbauer splittings were mostly 1.6 to 3 times too large."}, "notes": ["The gradients are for atoms at rest. Vzz is the tensor's principal value of largest size. A coupling is the size of eQVzz/h, for the isotope's tabulated quadrupole moment Q (Stone, IAEA, INDC(NDS)-0833, 2021). A site's number counts its element's sites in the structure's order.", "Spin–orbit coupling is left out, which can move the gradients at and beside In and Te. In our tests it moved some heavy elements' by next to nothing, and Bi's in Bi₂Se₃ by over half.", "At La1, La2, La3 and Te, a coarser mesh of k-points may change the gradient by up to a quarter, or by 0.04 × 10²¹ V/m² where it is small."], "caution": "The crystal's structure or ground state is in some doubt; see the notes after the results.", "values": {"sites": {"La1": {"Vzz_1e21_V_per_m2": -12.3, "asymmetry": 0.45, "isotope": "139La", "quadrupole_coupling_size_MHz": 61.1, "highest_NQR_line_MHz": 12.8}, "La2": {"Vzz_1e21_V_per_m2": 6.68, "asymmetry": 0.12, "isotope": "139La", "quadrupole_coupling_size_MHz": 33.3, "highest_NQR_line_MHz": 7.12}, "La3": {"Vzz_1e21_V_per_m2": 13.0, "asymmetry": 0.0, "isotope": "139La", "quadrupole_coupling_size_MHz": 65.0, "highest_NQR_line_MHz": 13.9}, "In": {"Vzz_1e21_V_per_m2": 4.52, "asymmetry": 0.72, "Vzz_axis": "along c", "isotope": "115In", "quadrupole_coupling_size_MHz": 84.3, "highest_NQR_line_MHz": 13.4}, "Te": {"Vzz_1e21_V_per_m2": 3.73, "asymmetry": 0.59}}}, "structure": {"cell": {"a": 9.593, "c": 6.784}, "sites": [["La", "3f", 0.2517, 0, 0], ["La", "3g", 0.7509, 0, 0.5], ["La", "4h", "1/3", "2/3", 0.2594], ["In", "3f", 0.6127, 0, 0], ["Te", "3g", 0.3822, 0, 0.5]], "relaxed_in": "r²SCAN", "starting_structure": "a guess, made by putting other elements into a known structure and scaling its cell"}, "ground_state": {"method": "r²SCAN", "program": "dft", "energy_above_hull_meV_per_atom": 58, "magnetic_order": "ferromagnetic"}, "notes_on_the_results": {"notes": ["By Löwdin's projections, In's p orbital along the axis of Vzz holds 0.84 electrons, and the two across it 0.85 each on average. These counts move charge from anions to cations, so they compare only between sites with like neighbours, and to about 0.03 electron. In our tests an imbalance of under 0.2 electron followed the gradient poorly.", "The gradients are those of the magnetic state, whose order, uneven filling of the orbitals or slight distortion can give a site a gradient or an asymmetry that the structure's symmetry forbids. Where it makes a site's atoms differ, the largest is given. Vzz runs from +10.7 to +13.0 at La3. An NQR line leaves out the hyperfine field of that order, which would split it.", "The remaining notes are on the crystal's structure and ground state.", "DFT often gives a metal weak moments that the real one lacks, so this one's may not be real.", "In its magnetic order, a distortion shifts atoms by up to 0.03 Å, which is averaged out in the structure that is given."]}, "run_times": {"this_property": ["r²SCAN single point with electric field gradients, 2 runs (16 atoms, spin-polarised): 52 s (216 k-points) and 4.3 min (490 k-points) on 16 vCPUs.", "r²SCAN single point (16 atoms, 216 k-points, spin-polarised): 2.6 min on 16 vCPUs (Intel Xeon).", "Together these used 2.1 vCPU-hours."]}}